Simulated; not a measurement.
{"formula": "LiAl3", "space_group": "Pm-3m", "property": "the elastic constants, and the bulk, shear and Young's moduli", "method": {"name": "small strains, starting from the crystal as relaxed in rev-vdW-DF2", "program": "VASP 6.6.1", "run_in": "rev-vdW-DF2", "as_run": ["VASP strained the relaxed crystal, in rev-vdW-DF2."], "in_general": "The cell is strained slightly along each independent direction, its atoms are relaxed, and the elastic constants are read from the stresses, in the ground state's own method and magnetic order. The moduli are Hill's means for a dense polycrystal at 0 K. They say how a perfect crystal gives at first, and nothing of when it yields or breaks. Our DFT code, VASP or ABINIT gives the forces and stresses, and our own scripts fit the constants to them. Outside our DFT code they also relax the atoms, and they correct VASP's stress for its cutoff."}, "notes": ["VASP strained the relaxed crystal, in rev-vdW-DF2."], "values": {"bulk_modulus_in_GPa": 64, "shear_modulus_in_GPa": 43, "Young's_modulus_in_GPa": 105}, "structure": {"cell": {"a": 4.02}, "sites": [["Li", "1a", 0, 0, 0], ["Al", "3c", 0, 0.5, 0.5]], "relaxed_in": "rev-vdW-DF2", "starting_structure": "a calculated one from the Materials Project"}, "notes_on_the_results": {"notes": ["Elastic constants in GPa (atoms relaxed under strains of about 2%): C₁₁ = 133, C₁₂ = 29.0, C₄₄ = 37.6.", "A polycrystal, by Hill's mean: bulk modulus 63.5 GPa, shear modulus 42.7 GPa, Young's modulus 105 GPa, Poisson's ratio 0.23."]}, "run_times": {"this_calculation": ["The learned potential PET-OMat, finite-difference Hessian to precondition DFT's relaxation, 2 runs (4 atoms): 1 s each on 4 vCPUs (AMD EPYC).", "VASP, rev-vdW-DF2 relaxation in a fixed cell for the elastic constants, 2 runs (4 atoms, 18×18×18 k-mesh, 1 step): 37 to 46 s each on 16 vCPUs (AMD EPYC).", "Together these used 22 vCPU-minutes."]}}